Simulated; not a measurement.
{"formula": "Ru", "space_group": "P6_3/mmc", "property": "the elastic constants, and the bulk, shear and Young's moduli, in HSE06", "method": {"name": "small strains in HSE06, starting from the crystal as relaxed in HSE06", "program": "dft", "run_in": "HSE06", "as_run": ["The DFT code strained the relaxed crystal in HSE06. Its stresses are corrected for a coarse k-mesh by runs of r²SCAN. r²SCAN has next to no gap there, so that correction is rough."], "in_general": "The crystal is relaxed in HSE06, with D3 dispersion if its ground state is in HSE06+D3 or has layers, chains or molecules, and strained slightly along each independent direction, in its magnetic order. Each cell's atoms are relaxed on a coarse k-mesh, and r²SCAN's change of stress on a fine one corrects for that, except in magnetic, correlated or nearly gapless insulators. The moduli are Hill's means at 0 K. The DFT code relaxes the crystal and each strained cell's atoms, and gives the stresses. Our own scripts combine them and fit the constants."}, "caution": "Some of these results are doubtful; see the notes after them.", "structure": {"cell": {"a": 2.683, "c": 4.232}, "sites": [["Ru", "2c", "1/3", "2/3", 0.25]], "relaxed_in": "HSE06", "starting_structure": "a measured one from the Crystallography Open Database"}, "values": {"bulk_modulus_in_HSE06_in_GPa": 368, "shear_modulus_in_HSE06_in_GPa": 234, "Young's_modulus_in_HSE06_in_GPa": 578}, "notes_on_the_results": {"notes": ["The DFT code strained the relaxed crystal in HSE06. Its stresses are corrected for a coarse k-mesh by runs of r²SCAN. r²SCAN has next to no gap there, so that correction is rough.", "Elastic constants in GPa (atoms relaxed under strains of about 2%, x along a and y in the plane of a and b): C₁₁ = 671, C₁₂ = 210, C₁₃ = 199, C₃₃ = 754, C₄₄ = 222.", "A polycrystal, by Hill's mean: bulk modulus 368 GPa, shear modulus 234 GPa, Young's modulus 578 GPa, Poisson's ratio 0.24.", "With 2,560 k-points on the coarse mesh in place of 2,025, the bulk and shear moduli are 368 and 232 GPa, and single strains' stiffnesses move by up to 2%.", "Held at the hybrid's lattice and not its own, and with its atoms relaxed, r²SCAN gives a bulk modulus of 379 GPa and a shear modulus of 225 GPa."], "on_the_method": {"caveats": ["With 2,560 k-points on the coarse mesh in place of 2,025, the bulk and shear moduli are 368 and 232 GPa, and single strains' stiffnesses move by up to 2%."]}}, "run_times": {"this_calculation": ["r²SCAN relaxation in a fixed cell for the elastic constants, 5 runs (2 atoms, 17,100 k-points): from 5 s (1 step) to 61 s (3 steps) on 16 vCPUs, summing to 1.8 min.", "HSE06 relaxation in a fixed cell for the elastic constants, 4 runs (2 atoms, 2,025 k-points): from 30 s (1 step) to 5.3 min (3 steps) on 16 vCPUs, summing to 12 min.", "r²SCAN single point for the elastic constants, 10 runs (2 atoms): from 3 s (2,025 k-points) to 11 s (17,100 k-points) on 4 vCPUs, summing to 61 s.", "r²SCAN single point for the elastic constants, 2 runs (2 atoms, 17,100 k-points): 8 to 21 s each on 16 vCPUs (AMD EPYC).", "HSE06 single point for the elastic constants, 4 runs (2 atoms, 2,560 k-points): 32 s to 3.4 min each on 16 vCPUs, summing to 6.7 min.", "Together these used 5.5 vCPU-hours."]}}